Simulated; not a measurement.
{"formula": "Ca2FeIrO6", "space_group": "P2_1/c", "property": "orbital make-up of the electronic states", "method": {"name": "r²SCAN+U (U = 2.5 eV on Fe), with Löwdin's projections of the states", "program": "our DFT code", "known_error": "In our tests on eleven compounds of Cr to Ni, VASP's U, which acts on other orbitals than our DFT code's, gave the d states 1 to 9 points more of the valence edge, in one made the lowest empty state another band's, and moved the d states' centre up by up to 0.4 eV and the anion's p down by up to 0.6 in the five where those were compared, while another choice of orbitals often changes a share by 10 to 60% of itself."}, "notes": ["Our DFT code projects the states on free atoms' orbitals, made orthogonal by Löwdin's method, and our own script averages over energy, so counts and shares are approximate.", "A shell's centre is the mean energy of the middle 80% of its filled states, over all its element's atoms, and its marks are the means around their 10% and 90% points. Its count includes its share of the bonds, so a formally empty shell has one too.", "What a shell has below the lowest energy that is counted, as in the 2s bands of N, O and F, is left out, so its count can be short.", "Energies are from the valence-band top, and states are counted down to −12 eV. A shell may have gaps between its marks, so its centre is a mean and needn't be a level. Weight in a distant band can pull a mark far out, and the centre too.", "The U lowers the filled states of the shell that it acts on and raises the empty ones, so these figures depend on its size.", "The shares of the highest filled and the lowest empty state are means over any states that are degenerate with them. Those within 0.3 eV can differ, since a flatter band nearby can outweigh that state.", "The rest of the states lies in shells that aren't named, such as most elements' outer s, or in no orbital, as between the atoms. Most metals' empty p shells aren't projected on, so their neighbours' counts and shares take in part of that weight.", "The empty d shell of Ca is projected on for the shares, and not for the counts.", "The d shell of Ca is wide enough to take in part of the neighbours' states, so its weight in the filled states can be too high.", "These states are calculated without spin–orbit coupling, which would split Ir 5d.", "The remaining notes are on the crystal's structure and ground state.", "The magnetic orders were compared without spin–orbit coupling, which is strong on Ir, and can change which is lowest.", "r²SCAN+U can choose the wrong magnetic order, or give one to a crystal that really has none."], "caution": "The crystal's structure or ground state is in some doubt; see the notes after the results.", "structure": {"cell": {"a": 5.367, "b": 5.506, "c": 9.41, "beta": 125.14}, "sites": [["Ca", "4e", 0.2594, 0.0543, 0.7477], ["Fe", "2a", 0, 0, 0], ["Ir", "2d", 0.5, 0, 0.5], ["O", "4e", 0.1614, 0.0254, 0.2498], ["O", "4e", 0.2492, 0.7035, 0.0475], ["O", "4e", 0.3536, 0.2107, 0.045]], "relaxed_in": "r²SCAN+U (U = 2.5 eV on Fe)", "starting_structure": "a calculated one from the Materials Project"}, "values": {"filled_shells": {"Fe 3d": {"electrons_per_atom": 5.7, "centre_eV": -6.53, "lower_mark_eV": -8.1, "upper_mark_eV": -2.6}, "Ir 5d": {"electrons_per_atom": 6.4, "centre_eV": -4.58, "lower_mark_eV": -7.3, "upper_mark_eV": -0.4}, "O 2p": {"electrons_per_atom": 5.1, "centre_eV": -3.71, "lower_mark_eV": -6.8, "upper_mark_eV": -1.6}}, "shares_within_0.3_eV_of_the_valence_band_top_percent": {"Ir 5d": 49, "O 2p": 42, "Fe 3d": 4, "Ca 3d": 2, "the rest": 3}, "shares_within_0.3_eV_of_the_conduction_band_bottom_percent": {"Ir 5d": 51, "O 2p": 40, "Fe 3d": 4, "Ca 3d": 2, "the rest": 3}, "shares_of_the_highest_filled_state_percent": {"Ir 5d": 48, "O 2p": 46, "Ca 3d": 2, "Fe 3d": 2, "the rest": 2}, "shares_of_the_lowest_empty_state_percent": {"Ir 5d": 54, "O 2p": 33, "Fe 3d": 7, "Ca 3d": 2, "the rest": 3}}, "ground_state": {"method": "r²SCAN+U", "program": "our DFT code", "energy_above_hull_meV_per_atom": 3, "magnetic_order": "antiferromagnetic"}, "notes_on_the_results": {"notes": ["The remaining notes are on the crystal's structure and ground state.", "In its magnetic order, a distortion shifts atoms by up to 0.03 Å, which is averaged out in the structure that is given.", "The electrons with a U may settle in several states, and this is the lowest that a search found in this cell.", "The ground state's band edges weren't searched for again with spin–orbit coupling, so its gap with that may be too wide.", "The crystal has moments on Ir, which has no U, and in our tests on such compounds so narrow a gap in r²SCAN+U was typically a seventh of HSE06's."]}, "run_times": {"this_property": ["Our DFT code, r²SCAN+U single point with density of states, 2 runs (40 atoms, 96 k-points, 539-point k-mesh for the density of states, spin-polarised): 11 to 12 min each on 16 vCPUs (AMD EPYC).", "Of these, the runs added for the analysis of the shells (methods run: r²SCAN+U) used 3.0 vCPU-hours.", "Of these, the runs added for the analysis of the band edges (methods run: r²SCAN+U) used 3.1 vCPU-hours.", "A calculation may also rest on runs that weren't added for it."]}}